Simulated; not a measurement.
{"formula": "C12H14N2O4Zn", "space_group": "P-1", "property": "spin–orbit splittings at the band edges", "method": {"name": "r²SCAN with spin–orbit coupling", "program": "dft", "known_error": "In our tests on 11 semiconductors with no atom heavier than tellurium, r²SCAN's split-off energies were typically 5% under the measured ones (in Carrier and Wei, arXiv:cond-mat/0403409), while its gaps are usually too narrow, and its spin splittings have had only one test against measurement (Sakano et al., arXiv:1205.3005)."}, "notes": ["The bands, and so the gap, were made self-consistent with spin–orbit coupling, with no atom moved.", "The crystal has an inversion, which with time reversal keeps every level twofold, so no band's spins are split.", "Coordinates of k are in the reciprocal axes of the conventional cell."], "caution": "The crystal's structure or ground state is in some doubt; see the notes after the results.", "values": {"r²SCAN_gap_without_the_coupling_eV": 1.88, "r²SCAN_gap_with_the_coupling_eV": 1.88, "valence_top_at": "zone-boundary point k = (0, 0.5, −0.5)", "conduction_bottom_at": "zone-boundary point k = (0, 0.5, −0.5)", "valence_spin_splitting_meV": 0, "valence_spin_splitting_coefficient_α_eV_Å": 0, "conduction_spin_splitting_meV": 0, "conduction_spin_splitting_coefficient_α_eV_Å": 0}, "structure": {"cell": {"a": 7.752, "b": 8.567, "c": 10.335, "alpha": 94.69, "beta": 103.7, "gamma": 109.71}, "sites": [["N", "2i", 0.1199, 0.3478, 0.4904], ["N", "2i", 0.2529, 0.4923, 0.5125], ["H", "2i", 0.0653, 0.2874, 0.8945], ["H", "2i", 0.0863, 0.0892, 0.9099], ["H", "2i", 0.0859, 0.5362, 0.2928], ["H", "2i", 0.1292, 0.8817, 0.0831], ["H", "2i", 0.1836, 1.0143, 0.2924], ["H", "2i", 0.1621, 0.5668, 0.9298], ["H", "2i", 0.2693, 0.4173, 0.1686], ["H", "2i", 0.3468, 0.8128, 0.4853], ["H", "2i", 0.3984, 0.045, 0.8088], ["H", "2i", 0.4071, 0.8548, 0.9792], ["H", "2i", 0.3972, 0.3285, 0.0895], ["H", "2i", 0.4061, 0.5355, 0.0669], ["H", "2i", 0.4045, 0.0893, 0.4986], ["H", "2i", 0.4585, 0.705, 0.406], ["Zn", "2i", 0.0829, 0.1673, 0.6039], ["C", "2i", 0.0152, 0.6967, 0.6367], ["C", "2i", 0.0201, 0.5908, 0.7321], ["C", "2i", 0.0119, 0.8482, 0.1293], ["C", "2i", 0.152, 0.8629, 0.6651], ["C", "2i", 0.1594, 0.6484, 0.8552], ["C", "2i", 0.2935, 0.9178, 0.7894], ["C", "2i", 0.2966, 0.8115, 0.8834], ["C", "2i", 0.3978, 0.5548, 0.6282], ["C", "2i", 0.4005, 0.4481, 0.1378], ["C", "2i", 0.4271, 0.4723, 0.7428], ["C", "2i", 0.4809, 0.7927, 0.4963], ["C", "2i", 0.4714, 0.2789, 0.3781], ["O", "2i", 0.0873, 0.8956, 0.2736], ["O", "2i", 0.1438, 0.9617, 0.5728], ["O", "2i", 0.3133, 0.329, 0.7483], ["O", "2i", 0.3249, 0.1961, 0.2851]], "relaxed_in": "r²SCAN+rVV10", "starting_structure": "a measured one from the Crystallography Open Database"}, "ground_state": {"method": "r²SCAN+rVV10", "program": "dft", "energy_above_hull_meV_per_atom": 227, "magnetic_order": "none"}, "notes_on_the_results": {"notes": ["Without the coupling, neither edge is a threefold level that lies clear of the other bands, so no split-off energy is given.", "The remaining notes are on the crystal's structure and ground state.", "Its volume ends 5% smaller than in the measured structure from which it began. The calculation leaves out thermal and zero-point expansion.", "In our tests on crystals of molecules, so narrow a gap in r²SCAN+rVV10 was typically 25 to 40% narrower than HSE06's, which may itself be too narrow."]}, "run_times": {"this_property": ["r²SCAN single point, 2 runs (66 atoms): 9 s (18 k-points) and 44 s (75 k-points) on 16 vCPUs (Intel Xeon).", "r²SCAN single point with band energies, 2 runs (66 atoms, 18 k-points): 19 s (bands at 7 k-points) and 51 s (bands at 77 k-points) on 16 vCPUs (Intel Xeon).", "r²SCAN+SOC single point with band energies (66 atoms, 18 k-points, with a search for the band edges over many further k-points): 20 s on 16 vCPUs (AMD EPYC).", "Together these used 38 vCPU-minutes."]}}